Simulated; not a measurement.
{"formula": "CaZnBr4", "space_group": "Cmcm", "property": "effective masses", "method": {"name": "r²SCAN+rVV10 without spin–orbit coupling or phonons, as the bare bands' conductivity masses, averaged over each edge's carriers at 300 K", "program": "The DFT code and BoltzTraP2 26.3.1", "known_error": "In our tests against HSE06 with spin–orbit coupling, r²SCAN's mean masses were 8% off for the electrons of 12 semiconductors and 13% off for the holes of nine, which were mostly too light."}, "notes": ["A carrier's mass is the harmonic mean over directions.", "The distance to the next band is the least at one k-point, among the states within 0.1 eV of the edge.", "The remaining notes are on the crystal's structure and ground state.", "The gap of a halide in r²SCAN+rVV10 is typically 25 to 35% too narrow, by our tests."], "values": {"electron_mass_mₑ": 0.48, "electron_masses_by_direction_mₑ": {"along a": 0.36, "along c": 0.48, "along b": 0.69}, "electron_density_of_states_mass_mₑ": 0.51, "effective_density_of_conduction_states_at_300_K_per_cm3": 9.1e+18, "conduction_bottom_at": "Γ", "distance_to_the_next_conduction_band_eV": 0.64, "hole_mass_mₑ": 1.5, "hole_masses_by_direction_mₑ": {"along a": 0.58, "along b": 4.4, "along c": 32}, "hole_density_of_states_mass_mₑ": 3.2, "effective_density_of_valence_states_at_300_K_per_cm3": 1.4e+20, "valence_top_at": "Γ", "distance_to_the_next_valence_band_eV": 0.0}, "structure": {"cell": {"a": 7.749, "b": 10.936, "c": 8.608}, "sites": [["Ca", "4a", 0, 0, 0], ["Zn", "4c", 0, 0.3543, 0.25], ["Br", "8f", 0, 0.2607, 0.0036], ["Br", "8g", 0.2473, 0.5007, 0.25]], "relaxed_in": "r²SCAN+rVV10", "starting_structure": "a calculated one from the Alexandria database"}, "ground_state": {"method": "r²SCAN+rVV10", "program": "dft", "energy_above_hull_meV_per_atom": 33, "magnetic_order": "none"}, "run_times": {"this_property": ["r²SCAN+rVV10 single point with band energies, 6 runs (12 atoms, 32 k-points): from 13 s (bands at 32 k-points) to 28 s (bands at 320 k-points) on 16 vCPUs (Intel Xeon), summing to 1.8 min.", "BoltzTraP2, band interpolation and Boltzmann transport (12 atoms, 5 bands, 515 irreducible k-points): 10 s on 4 vCPUs (Intel Xeon).", "Together these used 29 vCPU-minutes."]}}